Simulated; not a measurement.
{"title": "HCl breaking the Si–O back bond of (*O)₃Si(OCH₃), on α-cristobalite SiO₂(101) with 4.9 OCH₃ per nm²", "sort": "cleavage of a back bond", "process": "chemical etching, by neutral molecules or atoms in a vacuum, with no ions, light or solvent", "equation": "(*O)₃Si(OCH₃) + HCl(g) → (*O)₂SiCl(OCH₃) + *OH", "notation": "A star marks an atom that is bound to the rest of the solid, a dot a dangling bond, and (g) one molecule or atom in the gas.", "surface": "α-cristobalite SiO₂(101) with 4.9 OCH₃ per nm².", "molecules": ["HCl, hydrogen chloride"], "series": [{"series": "A molecule breaks one of a surface atom's bonds (the proton's relay: none; the surface: α-cristobalite SiO₂(101) with 4.9 OCH₃ per nm²; the site: 1; the bond: to *O (a back bond); the atom's end groups: (OCH₃); the atom's bonds to the solid: 3)", "what_changes": "the etchant", "here": "HCl"}, {"series": "A molecule breaks one of a surface atom's bonds (the etchant: HCl; the proton's relay: none; the atom's end groups: (OCH₃); the atom's bonds to the solid: 3; the kind of bond: one to the solid)", "what_changes": "the surface and its site", "here": "α-cristobalite SiO₂(101) with 4.9 OCH₃ per nm²; site 1; (*O)₃Si(OCH₃); bond to *O (a back bond)"}], "method": {"slab": "The slab was cut from the bulk crystal, with two sheets of tetrahedra. Its lowest layers are held at the bulk's places, and their cut bonds are capped with H. Its top was annealed with the learned potential PET-MAD-S 1.6, and r²SCAN+rVV10 then chose among several forms. For this record DFT relaxed all but the 40 held atoms of the slab's 136 (Si₃₂C₈H₃₂O₆₄), in a periodic cell of 12.86 by 12.86 Å at 99° (1.63 nm²) that is 25 Å high. The cell's sides and the held atoms' places were set beforehand, with our DFT code, another plane-wave PAW code.", "dft": "Plane-wave PAW DFT in VASP 6.6.1, with a cutoff of 500 eV, the Γ point alone, Gaussian smearing of 0.01 eV and a dipole correction. Each gas is one molecule in a box, at the same cutoff. The PAW datasets are VASP's C_GW_new, Cl_h, H_GW, O_GW_new and Si, whose projectors are applied in real space on slabs. Structures were converged on r²SCAN+rVV10's own forces, to 0.03 eV/Å unless a doubt says otherwise, by our optimiser, in which a learned potential only chooses the next point. Each energy is then a single point from a fresh start, with its total moment held at a whole number. Where a closed shell on a slab had orbitals that polarise easily, or a narrow gap, a start with opposed moments was tried too, and a triplet if that won, if the gap was narrow or, in r²SCAN+rVV10, if one atom had filled and empty levels close together. A molecule with a small gap was tried at other total moments. Other methods began from r²SCAN+rVV10's moments, and on a slab kept an open shell's total. The lowest state is given, and that search can miss a lower one. The values in HSE06-D3(BJ), rev-vdW-DF2 and RPBE are such single points on r²SCAN+rVV10's structures, and not those methods' own minima or saddles. RPBE has no dispersion term, so can put a state that dispersion binds, as it does a large adsorbed molecule, far too high. Short launches in RPBE start each run, seed its spins, and print the charges of r²SCAN+rVV10's orbitals, which they then hold still. Their energies and forces, of which VASP can warn, aren't used. HSE06's exact exchange is on VASP's coarser grid (PRECFOCK = Fast), which by an estimate puts about 1% of such cases off by 0.02 to 0.05 eV, or over 10% of a small value.", "search": "Paths were searched with the potential PET-MAD (PET-MAD-S 1.6, learned from r²SCAN without spin), with D3(BJ) added. From 3 choices of reacting atoms it relaxed 112 poses with the bonds half made, tried to climb from 16 of them to saddles, and drove the bonds from 10 other starts, and found 20 paths, repeats included. 4 of the lowest paths were then tried in DFT. The record gives one that runs downhill from the gas if there is one, and otherwise the lowest, preferring those without side reactions. Each saddle has a negative curvature in DFT, and was followed down on both sides. A lower path, or another reaction altogether, may exist. Any barrier between the gas and the path's start wasn't searched for in DFT. Beside those counts, a second search from 40 new starts, with another learned potential, offered DFT two further paths. The lowest product was also sought by a second search, from new starts.", "clusters": "A value “on a cluster” is the slab's in HSE06-D3(BJ), plus the named method's less HSE06-D3(BJ)'s on H7ClO4Si2, which is cut from each structure around the reacting atoms, with H on its 6 cut bonds. A gas is its own cluster. Those runs are PySCF's, all-electron and scalar-relativistic (X2C), with density fitting and no counterpoise correction. The functionals are in x2c-TZVPPall with added diffuse functions, and the VV10 and rVV10 terms are evaluated on densities that were converged without them. CCSD(T) is on restricted Hartree–Fock orbitals in x2c-TZVPPall, with a frozen core, and without the empty natural orbitals that MP2 and HSE06 hardly fill. MP2 adds those orbitals and the step to x2c-QZVPPall with diffuse functions, without extrapolating. Whatever the cluster leaves out, such as most of a molecule's binding by dispersion, stays the hybrid's. As a test of the cut, the change from r²SCAN+rVV10 to HSE06-D3(BJ) in the barrier differs by 0.10 eV between cluster and slab, or 7% of that value. In six steps of deposition, ωB97M-V's values on a cluster lay a mean 0.07 eV (6%) from its values on the whole slab in our DFT code, mostly binding more, and 0.19 eV (25%) for one adsorption.", "zero_point_terms": "They are harmonic, from the vibrations of 8 atoms at and around the reacting bonds, with all the others held. DFT's are from central differences of 0.03 Å, which soften the turning of an X–H, so that a free H₂'s or HF's reads up to about 200i cm⁻¹. "}, "known_errors": ["Where 17 saddles from the same search were set against experiments, mostly for small molecules on silicon and metals, r²SCAN+rVV10's energy from the gas was off by 0.38 eV on average (70% of their mean size), and too low in 16. Against seven measured activation energies of eliminations from silanes, halodisilanes and germanes in the gas, r²SCAN+rVV10 with zero-point terms was off by 0.18 eV on average (8%), and missed our mark on the changes between like reactions (0.28 eV off, or about 100% of their mean size). On those molecules ωB97M-V (7%) and CCSD(T) (5%) met our marks. The highest step of one atom's removal didn't predict the measured activation energies of eight whole etches of Si and SiO₂, and missed our mark. Three of those, all by halogens or their atoms, had a stage for which no path to a stable product was found, and the other five were off by 0.8 eV on average (about 80%). These checks, and any counts of repeated searches, are from calculations in our DFT code, another code. The quickest 26 of 28 steps that were searched afresh in both codes had the same sort of outcome, though in one a search found only a part of the path. Their r²SCAN+rVV10 barriers and other energies differed by a mean 0.018 eV (under 2%), and by at most 0.05 eV but for two reaction energies (0.13 and 0.28 eV), whose searches probably found different products. The other 2 weren't compared.", "In a random 44 steps with a whole barrier, a harder search from another seed moved that by a mean 0.04 eV (3%), and lowered no highest saddle by over 0.05 eV, but in two it found only a barrier 0.3 or 0.5 eV (5 or 48%) higher. Of eight with a partial or stray path, it lowered one by 1.05 eV (75% of those barriers' mean). Of 11 with no barrier, it gave a saddle in one. ", "Energies are electronic ones, extrapolated to no smearing, with no zero-point, thermal or entropy terms and no spin–orbit coupling. They hold for this slab and coverage, and the slab's size wasn't varied for this case."], "reacting_bonds": {"mechanism_searched": "The reacting Si atom gains Cl, and the O atom from which it parts gains H.", "site_and_mechanism": "directly", "bonds_to_form": ["Si81–Cl137", "O85–H138"], "bonds_to_break": ["Cl137–H138", "Si81–O85"]}, "outcome": "One saddle was found on the path.", "values": [{"quantity": "barrier", "definition": "The energy of the saddle less that of the path's start.", "eV": {"r²SCAN+rVV10": 1.5, "CCSD(T) on a cluster": 1.7, "HSE06-D3(BJ)": 1.6, "rev-vdW-DF2": 1.48, "RPBE": 1.92, "ωB97M-V on a cluster": 1.58}}, {"quantity": "saddle's energy from the gas", "definition": "The energy of the saddle less that of the reactants apart. It's negative where the saddle lies below the gas's level.", "eV": {"r²SCAN+rVV10": 1.11, "CCSD(T) on a cluster": 1.39, "HSE06-D3(BJ)": 1.22, "rev-vdW-DF2": 1.12, "RPBE": 1.92, "ωB97M-V on a cluster": 1.26}}, {"quantity": "reverse barrier", "definition": "The energy of the saddle less that of the path's end.", "eV": {"r²SCAN+rVV10": 0.1, "CCSD(T) on a cluster": 0.14, "HSE06-D3(BJ)": 0.1, "rev-vdW-DF2": 0.0, "RPBE": -0.1, "ωB97M-V on a cluster": 0.11}}, {"quantity": "largest rise", "definition": "Each method's own largest rise from one state to a later one, between the reactants and the products, among the states that it calculated. In r²SCAN+rVV10 it's from the path's start to the saddle.", "eV": {"r²SCAN+rVV10": 1.5, "CCSD(T) on a cluster": 1.7, "HSE06-D3(BJ)": 1.6, "rev-vdW-DF2": 1.48, "RPBE": 2.02, "ωB97M-V on a cluster": 1.58}}, {"quantity": "adsorption energy", "definition": "The energy of the path's start less that of the reactants apart. It's negative where the gas binds, before it reacts. Only places near the reacting sites were searched.", "eV": {"r²SCAN+rVV10": -0.39, "CCSD(T) on a cluster": -0.31, "HSE06-D3(BJ)": -0.38, "rev-vdW-DF2": -0.36, "RPBE": 0.0, "ωB97M-V on a cluster": -0.33}}, {"quantity": "reaction energy", "definition": "The energy of the path's end less that of the reactants apart. It's negative where the step releases energy. The product is the minimum in which this path ends, and may not be the lowest.", "eV": {"r²SCAN+rVV10": 1.01, "CCSD(T) on a cluster": 1.25, "HSE06-D3(BJ)": 1.12, "rev-vdW-DF2": 1.12, "RPBE": 2.02, "ωB97M-V on a cluster": 1.15}}, {"quantity": "reaction energy to the lowest product found", "definition": "The same equation's energy, to the lowest product of a separate search over sites and conformers, which a learned potential proposed and DFT relaxed. No path to that product was calculated. This case's series take this value. Its route or site: directly. In it O57 is bonded to H138 and Si53; Si81 is bonded to O78, O117, O85 and Cl137; Cl137 is bonded to Si81; H138 is bonded to O57.", "eV": {"r²SCAN+rVV10": 0.23, "HSE06-D3(BJ)": 0.3, "rev-vdW-DF2": 0.29, "RPBE": 0.96}, "agreement": "The slab's 3 methods with dispersion agree on the sign, and span 0.07 eV, or 30% of r²SCAN+rVV10's value. RPBE, without dispersion, has the same sign as r²SCAN+rVV10."}], "notes": ["No rate is given, since the barrier or the vibrations that were calculated don't support one."], "states": {"about": "All of these are r²SCAN+rVV10's, unless a key names another method. An atom's number is its place in the cell, and a bonded neighbour is any atom within about 1.3 times the sum of the covalent radii, which at a saddle can be a mere contact. Energies count from the surface before the step, with any arriving gas far away. An imaginary wavenumber is from DFT's curvature along a direction that the optimiser's model gave, so its size is roughly a lower limit. Stiff vibrations are the harmonic ones above 1300 cm⁻¹, of the atoms around the reacting bonds alone. A slab's gap and edges are those of the whole thin slab at its k-points, surface states and underside included, so they aren't the material's own. Where a molecule has no bound empty level, its LUMO is a state of its box. The dipole is the whole cell's, and is positive where its positive end is on top. Bader's charges are from VASP's smooth valence density, in basins that critic2 found, and in tests lay up to 0.23 e from those of our DFT code (about 6% of Si's, and 10% of H's). ", "in_order": [{"state": "the surface before the step", "is": "a minimum", "lengths_Å": {"Si81–O85": 1.62}, "bonded_neighbours_Å": {"Si81": "O78 1.61, O117 1.62, O85 1.62, O57 1.62", "O85": "Si61 1.61, Si81 1.62"}, "bader_charges_e": {"Si81": 3.24, "O85": -1.62}, "gap_eV": {"r²SCAN+rVV10": 6.24, "HSE06-D3(BJ)": 6.95}, "band_edges_from_the_vacuum_eV": {"r²SCAN+rVV10": {"highest_filled": -6.72, "lowest_empty": -0.48}, "HSE06-D3(BJ)": {"highest_filled": -7.59, "lowest_empty": -0.64}}, "dipole_e_Å": 0.73, "angles_deg": {"Si81–O85–Si61": 139}}, {"state": "the arriving gas", "is": "a molecule of HCl", "lengths_Å": {"Cl137–H138": 1.28}, "stiff_vibrations_per_cm": [2979], "bonded_neighbours_Å": {"Cl137": "H138 1.28", "H138": "Cl137 1.28"}, "bader_charges_e": {"Cl137": -0.3, "H138": 0.3}, "homo_lumo_gap_eV": {"r²SCAN+rVV10": 7.79, "HSE06-D3(BJ)": 8.3}}, {"state": "the path's start", "is": "a minimum", "energy_eV": -0.39, "lengths_Å": {"Si81–Cl137": 4.07, "O85–H138": 2.73, "Cl137–H138": 1.32, "Si81–O85": 1.61}, "stiff_vibrations_per_cm": [2373], "bonded_neighbours_Å": {"Si81": "O85 1.61, O57 1.62, O78 1.62, O117 1.63", "O85": "Si81 1.61, Si61 1.61", "Cl137": "H138 1.32", "H138": "Cl137 1.32"}, "bader_charges_e": {"Si81": 3.24, "O85": -1.62, "Cl137": -0.47, "H138": 0.43, "sum over the atoms from the gas": -0.04}, "gap_eV": {"r²SCAN+rVV10": 6.19, "HSE06-D3(BJ)": 7.08}, "dipole_e_Å": 0.39}, {"state": "the saddle", "is": "a saddle", "energy_eV": 1.11, "lengths_Å": {"Si81–Cl137": 2.22, "O85–H138": 0.98, "Cl137–H138": 2.07, "Si81–O85": 2.04}, "angles_deg": {"H138–Cl137–Si81": 69, "O85–Si81–Cl137": 76, "Cl137–H138–O85": 114, "Si81–O85–H138": 102}, "stiff_vibrations_per_cm": [3518], "bonded_neighbours_Å": {"Si81": "O78 1.63, O117 1.64, O57 1.65, O85 2.04, Cl137 2.22", "O85": "H138 0.98, Si61 1.66, Si81 2.04", "Cl137": "Si81 2.22", "H138": "O85 0.98"}, "bader_charges_e": {"Si81": 3.16, "O85": -1.52, "Cl137": -0.75, "H138": 0.69, "sum over the atoms from the gas": -0.05}, "gap_eV": {"r²SCAN+rVV10": 5.88, "HSE06-D3(BJ)": 6.7}, "dipole_e_Å": 0.59}, {"state": "the path's end", "is": "a minimum", "energy_eV": 1.01, "lengths_Å": {"Si81–Cl137": 2.09, "O85–H138": 0.96, "Cl137–H138": 2.25, "Si81–O85": 2.72}, "stiff_vibrations_per_cm": [3793], "bonded_neighbours_Å": {"Si81": "O57 1.61, O117 1.61, O78 1.62, Cl137 2.09", "O85": "H138 0.96, Si61 1.61", "Cl137": "Si81 2.09", "H138": "O85 0.96"}, "bader_charges_e": {"Si81": 3.16, "O85": -1.49, "Cl137": -0.76, "H138": 0.68, "sum over the atoms from the gas": -0.08}, "gap_eV": {"r²SCAN+rVV10": 6.17, "HSE06-D3(BJ)": 6.87}, "dipole_e_Å": 0.74}]}, "structures": {"about": "Positions in Å of the reacting groups and the atoms that hold them, with the vacuum along +z. The minima and saddles are r²SCAN+rVV10's. The slab is periodic in its plane, so two bonded atoms may be printed a cell apart.", "the path's start": "O57 5.35 11.05 11.78; Si61 7.51 13.98 11.78; O78 3.88 13.08 12.42; Si81 5.22 12.29 12.81; O85 6.50 13.26 12.81; O117 5.19 11.81 14.37; Cl137 7.17 12.92 16.33; H138 6.34 12.45 15.42", "the saddle": "O57 5.60 11.34 11.71; Si61 7.54 14.02 11.74; O78 3.88 13.12 12.46; Si81 4.95 12.04 13.05; O85 6.55 13.30 12.86; O117 4.23 10.68 13.61; Cl137 5.30 12.80 15.11; H138 6.63 13.65 13.77", "the path's end": "O57 5.51 11.18 11.85; Si61 7.62 14.12 11.69; O78 3.80 12.96 12.53; Si81 4.67 11.73 13.11; O85 6.63 13.60 12.85; O117 3.75 10.50 13.61; Cl137 5.57 12.19 14.94; H138 6.99 13.43 13.73"}, "run_times": ["search for the lowest product with the learned potential PET-MAD and D3(BJ) (138 atoms): 930 s on 16 vCPUs (AMD EPYC).", "search for the step's paths with the learned potential PET-MAD and D3(BJ) (138 atoms): 5,171 s on 16 vCPUs (AMD EPYC).", "starts for a second search with the learned potential PET-MAD and D3(BJ) (138 atoms): 428 s on 8 vCPUs (AMD EPYC).", "searches for saddles and their ends with a learned potential, and not DFT (138 atoms): 68 s on one shared H100.", "single points on a second search's paths with the learned potential PET-MAD and D3(BJ) (138 atoms): 152 s on 4 vCPUs (AMD EPYC).", "first guesses at the step's saddles with the learned potential PET-MAD and D3(BJ) (138 atoms): 501 s on 16 vCPUs (AMD EPYC).", "relaxations with a learned potential, and not DFT (138 atoms): 24 s on one shared H100.", "checks of the proposed structures with the learned potential PET-MAD and D3(BJ) (138 atoms): 34 s on 8 vCPUs (AMD EPYC).", "single points of a molecule or a capped cluster in HSE06-D3(BJ), ωB97M-V, r²SCAN+rVV10, in a triple-zeta basis, in PySCF, 5 runs (2 to 14 atoms): 6 to 97 s each on 8 vCPUs (AMD EPYC, Intel Xeon).", "CCSD(T) of a molecule or a capped cluster in a triple-zeta basis, with MP2 in a quadruple-zeta one, in PySCF, 2 runs (2 to 12 atoms): 8 to 113 s each on 8 vCPUs (AMD EPYC, Intel Xeon).", "CCSD(T) of a molecule or a capped cluster in a triple-zeta basis, with MP2 in a quadruple-zeta one, in PySCF, 3 runs (14 atoms): 161 to 269 s each on 16 vCPUs (AMD EPYC)."]}